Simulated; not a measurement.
{"formula": "NbCrGe", "space_group": "P-62m", "property": "dilute substitutional solute", "of": {"solute": "P"}, "method": {"name": "r²SCAN supercell, relaxed in a fixed cell and corrected for its strain", "program": "dft", "known_error": "In pure non-magnetic metals, plain r²SCAN missed 22 measured heats of solution by 0.13 eV on average and up to 0.5, 32 changes of volume by 0.6 Å³ and up to 3.8, with transition metals' the worst, and 18 bindings with a vacancy by 0.07 eV and up to 0.2, and all three heats at saturation were 0.3 to 0.7 eV too high; no compound was checked; no magnet was checked in this functional."}, "notes": ["One atom of P took the place of one of Ge or Cr or Nb in a ferromagnetic supercell of 54 atoms that repeats every 9.9 Å, and the atoms were relaxed in the fixed cell. Each of four unlike sites was calculated.", "An element's sites are numbered in the order in which the structure lists them.", "The remaining notes are on the crystal's structure and ground state.", "r²SCAN puts the magnetic metals Cr, Fe and Co too low in energy beside many of their compounds, so one that has been made can seem unstable, most of all where that element is among its competing phases.", "r²SCAN can give a metal moments that are too large, or that the real one lacks, and can choose the wrong order.", "r²SCAN's large moments on Cr made several metals' volumes over 5% too large in our tests."], "caution": "Some of these results are doubtful; see the notes after them.", "structure": {"cell": {"a": 6.617, "c": 3.686}, "sites": [["Nb", "3f", 0.4159, 0, 0], ["Cr", "3g", 0.7512, 0, 0.5], ["Ge", "1a", 0, 0, 0], ["Ge", "2d", "1/3", "2/3", 0.5]], "relaxed_in": "r²SCAN", "starting_structure": "a calculated one from the Materials Project"}, "values": {"replaces": "Ge", "site": ["Ge", "1a", 0, 0, 0], "heat_of_solution_from_its_element_eV": -1.41, "chemical_potential_of_the_replaced_atom_for_that_heat_from_its_element_eV": -0.04, "heat_of_solution_at_saturation_eV": -0.03, "change_of_volume_Å3_per_solute_atom": -5.0}, "ground_state": {"method": "r²SCAN", "program": "dft", "energy_above_hull_meV_per_atom": 13, "magnetic_order": "ferromagnetic"}, "notes_on_the_results": {"notes": ["Its heat of solution on Ge1 is −1.41 eV, counted from black P (space group Cmce; measured enthalpies usually start from red P or else from white P, which lies higher), so dissolving it gives off heat. That is for the growth of the host that favours the solute most, with a chemical potential, counted from the element at 0 K, of −0.04 eV for Ge, in equilibrium with elemental Cr, solid NbGe₂ from the Materials Project and solid Nb₄CrGe₃ from our own calculations. The heat would be −1.13 eV on Ge2, 1.47 eV on Cr and 1.64 eV on Nb, in the growth that favours each. At saturation the heat on Ge1 is −0.03 eV, with chemical potentials, counted from the elements at 0 K, of −1.38 eV for P and −0.04 eV for Ge, in equilibrium with elemental Cr, solid NbGe₂ from the Materials Project, solid Nb₄CrGe₃ from our own calculations and solid NbCrP from the Materials Project. That heat depends on how stable solid Nb₄CrGe₃ really is, for which only a predicted structure was used. With little or no cost even then, it may dissolve far beyond the dilute limit, or form a compound that isn't listed.", "With the P on Ge1, relaxing moves the nearest atoms: 6 Cr by 0.06 Å inwards; 3 Nb by 0.06 Å inwards. The P stays on the site, and as nearest neighbours has 6 Cr at 2.41 Å and 3 Nb at 2.69 Å. By the cell's stress and the host's bulk modulus, each atom of P would shrink the crystal by 5.0 Å³, or 32% of a mean atom's volume. The P has next to no moment. It changes the crystal's net moment by +0.70 μB.", "On Ge2 the P would change the volume by −3.7 Å³, and has 3 Cr at 2.46 Å and 6 Nb at 2.66 Å. On Cr it would change the volume by +3.0 Å³, ends 0.51 Å off the site, and has 3 Ge at 2.39 to 2.65 Å, 1 Cr at 2.60 Å and 4 Nb at 2.61 to 2.70 Å. On Nb it would change the volume by +1.6 Å³, ends 0.86 Å off the site, and has 4 Cr at 2.41 Å and 1 Ge at 2.47 Å.", "No site between the atoms was calculated. Each cell was relaxed again after the P had been pushed 0.3 Å off its place, so that no symmetry could hold it. That lowered the cell's energy by 0.07 eV for the lone P on Cr, and the results above are for that form. A lower form may still have been missed. Zero-point motion and the entropy of vibrations are left out.", "The remaining notes are on the crystal's structure and ground state.", "Learned potentials relaxed some other structures of this formula and put them higher, and DFT didn't calculate them, so one may still be lower."]}, "run_times": {"this_property": ["Choice of a supercell: 2 s on 16 vCPUs (Intel Xeon).", "r²SCAN single point, 8 runs (spin-polarised): from 63 s (9 atoms, 1,050 k-points) to 21 min (54 atoms, 175 k-points) on 16 vCPUs, summing to 40 min.", "r²SCAN relaxation in a fixed cell, 13 runs (54 atoms, 3×3×3 k-mesh, spin-polarised): from 63 s (5 steps) to 5.9 min (4 steps) on 16 vCPUs, summing to 37 min.", "Together these used 21 vCPU-hours.", "Its runs, timed or not, include those on the perfect crystal, but not any shared ones behind its elements' energies and its competing phases."]}}